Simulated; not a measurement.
{"property": "core-level binding energies and their shifts (XPS)", "molecule": "pyridine", "molecule_name": "pyridine", "structure_from": "One conformer of a single free molecule, which r²SCAN+rVV10 in our DFT code relaxed from the learned potential OrbMol's. Some such vapours are largely dimers, and some of these compounds may never have been made.", "series": ["Core levels of aromatic rings, as free molecules, changing the ring"], "definition": "A binding energy is the energy that takes one electron out of that atom's core shell, with the other electrons relaxed and the nuclei held, as in the main line of an X-ray photoelectron spectrum (XPS). It counts from the vacuum level. A shift is this line less the other, so that a positive one is a higher binding energy. Its initial-state part is the change in the depth of the shell's Kohn–Sham level without a hole, and its final-state part is the rest, which is negative where the hole is better screened. Satellites, multiplets and vibrations are left out.", "method": "Plane-wave PAW DFT in VASP 6.6.1, in r²SCAN, HSE06, RPBE and PBEsol, all on that one structure, with a cutoff of 450 eV, real-space projectors, Gaussian smearing of 0.05 eV and a cube 15 Å wide, with the Coulomb kernel cut off. The PAW files are C, N_GW and H. Each energy is the difference of two self-consistent total energies, with and without the hole (ΔSCF). The hole is spherical and has no spin, and the rest of the core is frozen. The runs have no spin. The electron leaves the molecule. With a hole the bands' fillings are held, with few or no empty bands, so VASP's warnings of too few bands and of their order are expected. The energy is minimised until a step gains under 3 meV, or for at most 40 steps (twice, if those still gain over 30), in PBEsol from the ground state's orbitals, and then in each other functional from the last one's. That aims at the state which grows out of the ground state, though where the hole pulls an empty level down, electrons can drift into it. Charges are Bader's, from critic2, and count the hole's own. They're only a rough guide to a shift, since a hole makes its atom's basin swell, and the border between two atoms of one element moves easily.", "scale": "The calculation gives only differences, so each functional is made to match one measured line of each element, which no shift depends on: C 1s at 290.84 eV in CH4 gas (as given by Wang and Chong, 2025); N 1s at 405.52 eV in NH3 gas (as given by Jana and Herbert, 2023).", "known_errors": "Our lab check was on free molecules. r²SCAN missed 90 measured shifts between two gases or two atoms of one by 0.14 eV on average, or 7% of their mean size (HSE06 by 0.16 eV, RPBE by 0.21 eV and PBEsol by 0.17 eV), and by 0.8 at most, and had the right sign in 86 of the 86 of 0.2 eV or more. That met our own marks. On the molecules by which we chose the PAW files, r²SCAN's shifts differed on average from those of all-electron PySCF, whose whole core relaxes, by 0.05 eV for C (1%; 10 molecules; 0.03 eV in the final-state part alone) and 0.04 eV for N (1%; 8 molecules; 0.02 eV in the final-state part alone). A line also depends on its structure: bonds 0.02 Å shorter moved one molecule's Hf 4f by 0.22 eV.", "second_code": "PySCF repeated the shifts on the same structures, also with a spherical hole that has no spin, but always in the line's own shell, and with the whole core relaxed. Its r²SCAN has all electrons, scalar relativity (X2C), and Dyall's triple-zeta basis, with its core functions on the hole's atom. That missed 84 of our check's measured shifts by 0.14 eV on average, or 7%, where VASP's r²SCAN missed them by 0.13. Its CCSD(T) correlates the valence of a Hartree–Fock state, in which our own script holds the hole as a fixed potential. It has no relativity, and def2-TZVP, which is uncontracted on the hole's atom. That missed 59 of our check's measured shifts by 0.07 eV on average, or 3%, where VASP's r²SCAN missed them by 0.10.", "lines": [{"line": "C 1s", "atom": "C1", "which_is": "C bonded to H and 2 C", "atoms_like_it_with_itself": 1, "bond_lengths_ang": {"H": [1.08], "C": [1.39, 1.39]}, "binding_energy_eV": {"r²SCAN": 291.01, "HSE06": 291.06, "RPBE": 290.9, "PBEsol": 291.09}, "shifts": [{"from": "free CH4's C bonded to 4 H", "eV": {"r²SCAN": 0.17, "HSE06": 0.22, "RPBE": 0.06, "PBEsol": 0.25}, "initial-state_part_in_r²SCAN_eV": 1.33, "final-state_part_in_r²SCAN_eV": -1.16}], "that_shift_in_PySCF": {"eV": {"r²SCAN": 0.16, "CCSD(T)": 0.22}}, "in_r²SCAN": {"bader_charge_without_and_with_the_hole_e": [0.04, -1.23]}}, {"line": "C 1s", "atom": "C2", "which_is": "C bonded to H and 2 C", "atoms_like_it_with_itself": 2, "bond_lengths_ang": {"H": [1.08], "C": [1.39, 1.39]}, "binding_energy_eV": {"r²SCAN": 290.7, "HSE06": 290.74, "RPBE": 290.62, "PBEsol": 290.81}, "shifts": [{"from": "free CH4's C bonded to 4 H", "eV": {"r²SCAN": -0.14, "HSE06": -0.1, "RPBE": -0.22, "PBEsol": -0.03}, "initial-state_part_in_r²SCAN_eV": 1.06, "final-state_part_in_r²SCAN_eV": -1.2}], "that_shift_in_PySCF": {"eV": {"r²SCAN": -0.15, "CCSD(T)": -0.1}}, "in_r²SCAN": {"bader_charge_without_and_with_the_hole_e": [-0.08, -1.24]}}, {"line": "C 1s", "atom": "C3", "which_is": "C bonded to H, N and C", "atoms_like_it_with_itself": 2, "bond_lengths_ang": {"H": [1.09], "N": [1.33], "C": [1.39]}, "binding_energy_eV": {"r²SCAN": 291.34, "HSE06": 291.4, "RPBE": 291.21, "PBEsol": 291.39}, "shifts": [{"from": "free CH4's C bonded to 4 H", "eV": {"r²SCAN": 0.5, "HSE06": 0.56, "RPBE": 0.37, "PBEsol": 0.55}, "initial-state_part_in_r²SCAN_eV": 1.67, "final-state_part_in_r²SCAN_eV": -1.17}], "that_shift_in_PySCF": {"eV": {"r²SCAN": 0.48, "CCSD(T)": 0.57}}, "in_r²SCAN": {"bader_charge_without_and_with_the_hole_e": [0.57, -0.69]}}, {"line": "N 1s", "atom": "N4", "which_is": "N bonded to 2 C", "atoms_like_it_with_itself": 1, "bond_lengths_ang": {"C": [1.33, 1.33]}, "binding_energy_eV": {"r²SCAN": 404.58, "HSE06": 404.61, "RPBE": 404.48, "PBEsol": 404.68}, "shifts": [{"from": "free NH3's N bonded to 3 H", "eV": {"r²SCAN": -0.94, "HSE06": -0.91, "RPBE": -1.04, "PBEsol": -0.84}, "initial-state_part_in_r²SCAN_eV": 0.59, "final-state_part_in_r²SCAN_eV": -1.53}], "that_shift_in_PySCF": {"eV": {"r²SCAN": -0.93, "CCSD(T)": -0.78}}, "in_r²SCAN": {"bader_charge_without_and_with_the_hole_e": [-1.27, -1.14]}}], "agreement_of_the_functionals": {"shifts_whose_sign_they_agree_on": 2, "shifts_whose_sign_they_disagree_on": 0, "other_shifts_within_0.1_eV_of_zero_in_one_or_more": 2, "their_mean_span": "0.19 eV, or 43% of the shifts' mean size"}, "structure": {"about": "In Å. The atoms with lines are numbered.", "atoms": ["C1 0.00 0.00 0.00", "C2 1.19 -0.71 -0.03", "C3 1.13 -2.08 -0.26", "N4 0.00 -2.76 -0.46", "C -1.19 -0.68 -0.21", "C -1.13 -2.06 -0.43", "H 0.00 1.07 0.18", "H -2.14 -0.17 -0.20", "H -2.05 -2.62 -0.60", "H 2.05 -2.67 -0.29", "H 2.14 -0.23 0.13"]}, "run_times": ["a molecule's ground state and core hole in PySCF, in r²SCAN, 4 runs (11 atoms): 84 to 116 s each on 16 vCPUs (AMD EPYC, Intel Xeon).", "a molecule's ground state and core hole in PySCF, in CCSD(T), 4 runs (11 atoms): 458 to 845 s each on 16 vCPUs (AMD EPYC, Intel Xeon)."]}